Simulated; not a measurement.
{"formula": "C18H13BF2N2O3", "space_group": "P-1", "property": "electric field gradients and quadrupole couplings", "method": {"name": "r²SCAN+rVV10", "program": "dft", "known_error": "In our tests on 74 crystals, 83 quadrupole couplings of various elements lay typically 10% from the measured ones, and within 25% four times in five, though small ones can be far off."}, "notes": ["The gradients are for atoms at rest. Vzz is the tensor's principal value of largest size. A coupling is the size of eQVzz/h, for the isotope's tabulated quadrupole moment Q (Stone, IAEA, INDC(NDS)-0833, 2021). A site's number counts its element's sites in the structure's order.", "Our tests had no ²H, and no ¹⁴N in a molecule. Where water or a CH₃, NH₃ or NH₄ group turns, a measured coupling is an average, and can be far smaller."], "caution": "Some of these results are doubtful; see the notes after them.", "structure": {"cell": {"a": 8.258, "b": 8.204, "c": 11.063, "alpha": 100.53, "beta": 92.23, "gamma": 92.91}, "sites": [["C", "2i", 0.0101, 0.077, 0.354], ["C", "2i", 0.0277, 0.9596, 0.2466], ["C", "2i", 0.0914, 0.5014, 0.1969], ["C", "2i", 0.1072, 0.1214, 0.8191], ["C", "2i", 0.1295, 0.2912, 0.5102], ["C", "2i", 0.1446, 0.8958, 0.6024], ["C", "2i", 0.2435, 0.6001, 0.2301], ["C", "2i", 0.2646, 0.0924, 0.7778], ["C", "2i", 0.279, 0.9809, 0.6669], ["C", "2i", 0.3119, 0.136, 0.058], ["C", "2i", 0.3207, 0.6397, 0.348], ["C", "2i", 0.3703, 0.6262, 0.7336], ["C", "2i", 0.3744, 0.1967, 0.1761], ["C", "2i", 0.4077, 0.1754, 0.8472], ["C", "2i", 0.42, 0.1936, 0.9765], ["C", "2i", 0.46, 0.7353, 0.3383], ["C", "2i", 0.467, 0.7532, 0.2135], ["C", "2i", 0.4786, 0.7134, 0.8344], ["H", "2i", 0.0443, 0.3771, 0.4838], ["H", "2i", 0.0478, 0.4786, 0.0996], ["H", "2i", 0.0885, 0.2436, 0.5905], ["H", "2i", 0.0914, 0.2131, 0.9008], ["H", "2i", 0.1483, 0.9339, 0.2158], ["H", "2i", 0.1611, 0.8071, 0.5195], ["H", "2i", 0.2031, 0.0576, 0.0309], ["H", "2i", 0.2489, 0.3547, 0.5299], ["H", "2i", 0.2579, 0.5648, 0.7581], ["H", "2i", 0.282, 0.5952, 0.4287], ["H", "2i", 0.3234, 0.1825, 0.2621], ["H", "2i", 0.3983, 0.9529, 0.6345], ["H", "2i", 0.4491, 0.2181, 0.5896], ["B", "2i", 0.2947, 0.6533, 0.0089], ["O", "2i", 0.0142, 0.4469, 0.2741], ["O", "2i", 0.1466, 0.1576, 0.4089], ["O", "2i", 0.4025, 0.6225, 0.6263], ["N", "2i", 0.3326, 0.6688, 0.1491], ["N", "2i", 0.4513, 0.7168, 0.9552], ["F", "2i", 0.1663, 0.7506, 0.9885], ["F", "2i", 0.2542, 0.4886, 0.9555]], "relaxed_in": "r²SCAN+rVV10", "starting_structure": "a measured one from the Crystallography Open Database"}, "values": {"sites": {"C1": {"Vzz_1e21_V_per_m2": -3.74, "asymmetry": 0.18}, "C2": {"Vzz_1e21_V_per_m2": 2.24, "asymmetry": 0.31}, "C3": {"Vzz_1e21_V_per_m2": 4.89, "asymmetry": 0.28}, "C4": {"Vzz_1e21_V_per_m2": 3.23, "asymmetry": 0.24}, "C5": {"Vzz_1e21_V_per_m2": 4.97, "asymmetry": 0.08}, "C6": {"Vzz_1e21_V_per_m2": 2.16, "asymmetry": 0.26}, "C7": {"Vzz_1e21_V_per_m2": -2.42, "asymmetry": 0.36}, "C8": {"Vzz_1e21_V_per_m2": 1.68, "asymmetry": 0.76}, "C9": {"Vzz_1e21_V_per_m2": 3.16, "asymmetry": 0.16}, "C10": {"Vzz_1e21_V_per_m2": 2.77, "asymmetry": 0.4}, "C11": {"Vzz_1e21_V_per_m2": 2.67, "asymmetry": 0.33}, "C12": {"Vzz_1e21_V_per_m2": 4.96, "asymmetry": 0.34}, "C13": {"Vzz_1e21_V_per_m2": 2.66, "asymmetry": 0.34}, "C14": {"Vzz_1e21_V_per_m2": 4.09, "asymmetry": 0.06}, "C15": {"Vzz_1e21_V_per_m2": -2.05, "asymmetry": 0.09}, "C16": {"Vzz_1e21_V_per_m2": 2.58, "asymmetry": 0.42}, "C17": {"Vzz_1e21_V_per_m2": -2.02, "asymmetry": 0.08}, "C18": {"Vzz_1e21_V_per_m2": -2.48, "asymmetry": 0.44}, "H1": {"Vzz_1e21_V_per_m2": 2.73, "asymmetry": 0.08, "isotope": "2H", "quadrupole_coupling_size_MHz": 0.189, "highest_NQR_line_MHz": 0.145}, "H2": {"Vzz_1e21_V_per_m2": 2.52, "asymmetry": 0.04, "isotope": "2H", "quadrupole_coupling_size_MHz": 0.174, "highest_NQR_line_MHz": 0.132}, "H3": {"Vzz_1e21_V_per_m2": 2.7, "asymmetry": 0.08, "isotope": "2H", "quadrupole_coupling_size_MHz": 0.187, "highest_NQR_line_MHz": 0.144}, "H4": {"Vzz_1e21_V_per_m2": 2.84, "asymmetry": 0.05, "isotope": "2H", "quadrupole_coupling_size_MHz": 0.196, "highest_NQR_line_MHz": 0.15}, "H5": {"Vzz_1e21_V_per_m2": 2.89, "asymmetry": 0.06, "isotope": "2H", "quadrupole_coupling_size_MHz": 0.2, "highest_NQR_line_MHz": 0.153}, "H6": {"Vzz_1e21_V_per_m2": 2.93, "asymmetry": 0.08, "isotope": "2H", "quadrupole_coupling_size_MHz": 0.203, "highest_NQR_line_MHz": 0.156}, "H7": {"Vzz_1e21_V_per_m2": 2.93, "asymmetry": 0.06, "isotope": "2H", "quadrupole_coupling_size_MHz": 0.202, "highest_NQR_line_MHz": 0.155}, "H8": {"Vzz_1e21_V_per_m2": 2.72, "asymmetry": 0.08, "isotope": "2H", "quadrupole_coupling_size_MHz": 0.188, "highest_NQR_line_MHz": 0.145}, "H9": {"Vzz_1e21_V_per_m2": 2.44, "asymmetry": 0.07, "isotope": "2H", "quadrupole_coupling_size_MHz": 0.168, "highest_NQR_line_MHz": 0.129}, "H10": {"Vzz_1e21_V_per_m2": 2.91, "asymmetry": 0.02, "isotope": "2H", "quadrupole_coupling_size_MHz": 0.201, "highest_NQR_line_MHz": 0.152}, "H11": {"Vzz_1e21_V_per_m2": 2.85, "asymmetry": 0.05, "isotope": "2H", "quadrupole_coupling_size_MHz": 0.197, "highest_NQR_line_MHz": 0.15}, "H12": {"Vzz_1e21_V_per_m2": 2.86, "asymmetry": 0.06, "isotope": "2H", "quadrupole_coupling_size_MHz": 0.197, "highest_NQR_line_MHz": 0.151}, "H13": {"Vzz_1e21_V_per_m2": 2.99, "asymmetry": 0.04, "isotope": "2H", "quadrupole_coupling_size_MHz": 0.206, "highest_NQR_line_MHz": 0.157}, "B": {"Vzz_1e21_V_per_m2": 0.139, "asymmetry": 0.89, "Vzz_axis": "at 24° to its shortest bond (to F)", "isotope": "11B", "quadrupole_coupling_size_MHz": 0.136, "highest_NQR_line_MHz": 0.077}, "O1": {"Vzz_1e21_V_per_m2": -18.8, "asymmetry": 0.35, "isotope": "17O", "quadrupole_coupling_size_MHz": 11.6, "highest_NQR_line_MHz": 3.42}, "O2": {"Vzz_1e21_V_per_m2": 16.6, "asymmetry": 0.59, "isotope": "17O", "quadrupole_coupling_size_MHz": 10.3, "highest_NQR_line_MHz": 2.91}, "O3": {"Vzz_1e21_V_per_m2": -18.5, "asymmetry": 0.33, "isotope": "17O", "quadrupole_coupling_size_MHz": 11.4, "highest_NQR_line_MHz": 3.36}, "N1": {"Vzz_1e21_V_per_m2": 3.8, "asymmetry": 0.31, "isotope": "14N", "quadrupole_coupling_size_MHz": 1.88, "highest_NQR_line_MHz": 1.56}, "N2": {"Vzz_1e21_V_per_m2": 3.67, "asymmetry": 0.35, "isotope": "14N", "quadrupole_coupling_size_MHz": 1.81, "highest_NQR_line_MHz": 1.52}, "F1": {"Vzz_1e21_V_per_m2": 14.9, "asymmetry": 0.03}, "F2": {"Vzz_1e21_V_per_m2": 15.0, "asymmetry": 0.05}}}, "ground_state": {"method": "r²SCAN+rVV10", "program": "dft", "energy_above_hull_meV_per_atom": 272, "magnetic_order": "none"}, "notes_on_the_results": {"notes": ["By Löwdin's projections, B's p orbital along the axis of Vzz holds 0.50 electrons, and the two across it 0.60 each on average. These counts move charge from anions to cations, so they compare only between sites with like neighbours, and to about 0.03 electron. In our tests an imbalance of under 0.2 electron followed the gradient poorly.", "Where the asymmetry is near 1, Vzz's sign and axis say little.", "The remaining notes are on the crystal's structure and ground state.", "Its volume ends 5% smaller than in the measured structure from which it began. The calculation leaves out thermal and zero-point expansion.", "In our tests on crystals of molecules, so narrow a gap in r²SCAN+rVV10 was typically 25 to 40% narrower than HSE06's, which may itself be too narrow."]}, "run_times": {"this_property": ["r²SCAN+rVV10 single point with electric field gradients (78 atoms, 60 k-points): 37 s on 16 vCPUs (AMD EPYC).", "r²SCAN+rVV10 single point (78 atoms, 60 k-points): 41 s on 16 vCPUs (AMD EPYC).", "Together these used 21 vCPU-minutes."]}}